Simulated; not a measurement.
{"step": "Co(cyclo[CCHCHCHCH])* → Co* + cyclo[CCHCHCHCH]*", "face": "CoSi(100)", "about": "Part of a network of reactions for the thermal atomic layer deposition of CoSi on itself. The slab was cut from the crystal at rev-vdW-DF2's lattice (a = 4.419 Å), and is 7.5 Å thick, with its lowest 50% of atoms held and Co and Si outermost. In rev-vdW-DF2 it had the lowest surface energy, by only 1 to 3%, of 29 endings of 6 low-index faces that aren't polar, each in its smallest cell, at chemical potentials midway between those of the film's equilibria with its two neighbouring solids. In rev-vdW-DF2's tests of this slab with Cl, CO and an adatom, a finer k-mesh than the energies' moved an energy of adsorption by up to 0.008 eV (0.5%), a wider cell (where the site was the same) by 0.005 eV (0.3%), and more held layers by 0.01 eV (0.7%), where the percentages are of those energies' mean size. The clean slab has no moment in rev-vdW-DF2, but r²SCAN+rVV10 has a magnetic state that is 20 meV an atom lower, which isn't used.", "method": "Plane-wave PAW DFT in our DFT code. rev-vdW-DF2 made the structures and vibrations, from starts that learned potentials proposed, and r²SCAN+rVV10, optB88-vdW and RPBE are single points on those structures. optB88-vdW is close kin to rev-vdW-DF2, so their agreement shows little, and RPBE has no dispersion, so it binds large fragments too weakly. A star marks what is adsorbed. Each fragment is alone in its cell on a clean face, where a film that grows is crowded and rough. Energies are electronic, with no zero-point energy unless they say so. The slab is Co48Si48, with its lowest 48 atoms held, in a cell of 1.17 nm² by 25 Å, with a dipole correction. Its k-mesh is 2×2 shifted for structures and 3×3 for energies, which are extrapolated from a Gaussian smearing of 0.2 eV. Each energy had a search for lower electronic states. rev-vdW-DF2's also tested for a magnet, and the other methods have spin only where it found one. Wavenumbers are with the slab held still, so by the reduced mass the stretch of a bond to one of its atoms is too low, by up to about half where that atom is much the lighter. Reactants and products are each at their lowest found, and apart, from runs that aren't among those timed here. Atoms count as bonded within 1.22 times the sum of their covalent radii plus 0.1 Å, and hollows of different stacking aren't told apart.", "search": "The learned potential PET-MAD began 32 scans, and refined the lowest, which it also tried at 24 other places. Another learned potential climbed from 32 copies of the lowest tops. DFT tried 2 of the lowest paths, and a lower one may exist. Moves between sites and conformers are taken to be faster than the step. One calculator jumped between all these structures, which is the likely cause of any warning on its trajectory's energy.", "known_errors": ["Against 15 barriers of small molecules on Ru, Rh, Ir and NiAl, derived from measurements (three are those of functionals that match molecular beams, one of them RPBE), the mean absolute error was 0.41 eV (46% of the mean size) in rev-vdW-DF2, 0.50 (55%) in r²SCAN+rVV10, 0.35 (39%) in optB88-vdW and 0.16 (18%) in RPBE. On average rev-vdW-DF2 put the 7 from the gas 0.56 eV (77%) too low, the 5 splittings on the surface 0.29 eV (31%) too low and the 3 recombinations 0.28 eV (22%) too high. In rev-vdW-DF2, 29 differences between them of over 0.2 eV (0.87 on average) were 58% off, and 86% had the right sign. So rev-vdW-DF2 missed our pass mark (0.2 eV and 25%, with differences under 50% off and 85% right in sign). RPBE met it. Trends between faces are barely tested. No measured case had a halogen, a precursor or a large ligand, or was on Mo or a silicide.", "In all 26 whole reactions that were checked against tabulated enthalpies (of metal halides, carbonyls and RuO₄), all four methods put the way from the gaseous precursor to the film too far uphill, by a mean 1.6 to 1.9 eV a molecule (47% to 57% of the mean size). Their spread doesn't show this error, and how it's shared among the steps is unknown.", "A random 162 steps were searched again on PET-MAD alone, about three times as hard and from another seed. In rev-vdW-DF2 its top was over 0.1 eV lower (about 14% of a typical barrier) in 24, and that much higher in 11. Only 10 of the lower ones were converged saddles that lead to the products, and those were at most 0.5 eV lower.", "As a test of the program alone, VASP made r²SCAN+rVV10 single points on the same structures for 1099 steps of smaller fragments without spin. Its barriers differed from our DFT code's by a mean 0.004 eV (0.6% of their mean size), and by at most 0.03."], "outcome": "In DFT a rough band between a minimum of the reactants and one of the products showed no saddle above both, so the top is the highest minimum on it.", "top_above_the_reactants_eV": {"rev-vdW-DF2": 2.02, "r²SCAN+rVV10": 2.31, "optB88-vdW": 1.92, "RPBE": 1.76, "range": "0.55 eV, 27% of their mean size (0.39 eV without RPBE)"}, "reaction_energy_eV": {"rev-vdW-DF2": 1.32, "r²SCAN+rVV10": 1.53, "optB88-vdW": 1.29, "RPBE": 1.28, "range": "0.25 eV, 18% of their mean size (0.24 eV without RPBE)", "signs": "agree"}, "rates": {"about": "By transition-state theory, at kT/h over the highest in free energy of the top and the two sides, with no tunnelling, diffusion or count of equivalent paths. Where two fragments meet, a constant is per site, and is to be multiplied by both coverages. The adsorbate's atoms vibrate harmonically on a rigid slab, with imaginary modes and those under 50 cm⁻¹ raised to that, which understates the entropy of what is loosely bound.", "°C": [200, 300, 400], "forward": {"rev-vdW-DF2_zero_point_change_to_the_top_eV": -0.06, "rev-vdW-DF2_prefactor_over_the_top_at_300_°C_per_s": "2.6e+14", "log10_rate_constant_per_s": {"rev-vdW-DF2": [-6.6, -2.8, -0.1], "r²SCAN+rVV10": [-9.6, -5.3, -2.3], "optB88-vdW": [-5.5, -1.9, 0.6], "RPBE": [-3.8, -0.5, 1.9], "range": [5.8, 4.8, 4.2], "range_without_RPBE": [4.1, 3.4, 2.9]}}, "backward": {"rev-vdW-DF2_zero_point_change_to_the_top_eV": -0.07, "rev-vdW-DF2_prefactor_over_the_top_at_300_°C_per_s": "2.3e+14", "log10_rate_constant_per_s": {"rev-vdW-DF2": [7.4, 8.8, 9.7], "r²SCAN+rVV10": [6.6, 8.1, 9.1], "optB88-vdW": [8.2, 9.4, 10.2], "RPBE": [9.8, 10.7, 11.4], "range": [3.2, 2.6, 2.3], "range_without_RPBE": [1.6, 1.3, 1.1]}}}, "in_rev-vdW-DF2": {"apart": {"Co(cyclo[CCHCHCHCH])*": "Co to 3 Co and 2 Si; C to 1 Co", "Co*": "Co to 3 Co and 2 Si", "cyclo[CCHCHCHCH]*": "C to 1 Co and 1 Si; C to 1 Co (×4)"}, "along_the_path": {"before": {"eV_against_the_top_on_the_structures_mesh": -1.18, "parting_Co1–C2_Å": 2.12, "bonded": "Co to 2 Co and 2 Si; C to 1 Co and 1 Si"}, "top": {"eV_against_the_top_on_the_structures_mesh": 0.0, "parting_Co1–C2_Å": 2.76, "bonded": "Co to 3 Co and 2 Si; C to 1 Co and 1 Si; C to 1 Co"}, "after": {"eV_against_the_top_on_the_structures_mesh": 0.0, "parting_Co1–C2_Å": 2.76, "bonded": "Co to 3 Co and 2 Si; C to 1 Co and 1 Si; C to 1 Co"}}, "at_the_top": {"bonds_to_the_slab_Å": {"Co1–Si(s)": [2.19, 2.23], "Co1–Co(s)": [2.44, 2.54, 2.75], "C2–Si(s)": [1.9], "C2–Co(s)": [2.1], "C3–Co(s)": [2.28]}, "own_bonds_Å": {"C2–C3": 1.45, "C3–C5": 1.42, "C5–C7": 1.41, "C2–C9": 1.46, "C7–C9": 1.39}, "bader_charge_e": -1.06, "bader_charges_e": {"Co1": -0.11, "C2": -0.8, "C3": -0.13, "C5": -0.03, "C7": -0.04, "C9": -0.08}, "work_function_eV": {"clean": 4.79, "with_it": 4.61}, "d_band_centre_of_the_bonded_atoms_when_clean_eV": -1.12, "moment_of_the_cell_μB": 1.52, "largest_move_of_a_slab_atom_Å": 0.19, "wavenumbers_cm-1": "56 60 91 140 158 196 217 228 281 555 571 687 712 806 813 829 874 993 1035 1039 1120 1132 1266 1276 1390 1424 3051 3104 3117 3131", "structure_Å": "Co1 0.00 0.00 1.10; C2 -0.61 2.64 1.62; C3 -0.15 3.84 2.29; H4 0.84 4.28 2.17; C5 -1.05 4.13 3.34; H6 -0.96 4.96 4.04; C7 -2.06 3.13 3.37; H8 -2.90 3.10 4.05; C9 -1.83 2.24 2.33; H10 -2.47 1.40 2.04; Co(s) -1.37 0.29 -0.90; Si(s) 0.84 -0.71 -0.80; Si(s) 0.29 1.96 0.09; Co(s) 2.37 0.85 -0.01; Co(s) -0.72 -2.16 -0.02; Co(s) -0.80 4.07 0.11"}}, "notes": ["Another path has a saddle in rev-vdW-DF2, at +0.25 eV from this top."], "doubts": ["Some of these results are doubtful; see the notes after them."], "notes_on_the_results": {"doubts": ["Co* has a moment, but r²SCAN+rVV10 would make the whole slab a magnet. So that method ran without spin, and its energy includes rev-vdW-DF2's change with spin, of -0.08 eV.", "The top has a moment, but r²SCAN+rVV10 would make the whole slab a magnet. So that method ran without spin, and its energy includes rev-vdW-DF2's change with spin, of -0.10 eV."]}, "run_times": ["a search for a fragment's poses with the learned potential PET-MAD (106 atoms): 791 s on 16 vCPUs (AMD EPYC).", "a search for a step's saddles with the learned potential PET-MAD (106 atoms): 3,437 s on 16 vCPUs (AMD EPYC).", "rev-vdW-DF2 search for a saddle and its ends in our DFT code, with the learned potential PET-MAD choosing the steps, 2 runs (106 atoms): 2,245 to 10,339 s each on 16 vCPUs (AMD EPYC).", "rev-vdW-DF2 relaxation of a slab in our DFT code (96 atoms): 26 s on 16 vCPUs (AMD EPYC).", "rev-vdW-DF2 single point on a slab in our DFT code, with a search for lower electronic states, 3 runs (96 to 106 atoms): 18 to 381 s each on 16 vCPUs (AMD EPYC).", "r²SCAN+rVV10 single point on a slab in our DFT code, with a search for lower electronic states, 2 runs (96 to 106 atoms): 173 to 277 s each on 16 vCPUs (AMD EPYC).", "optB88-vdW single point on a slab in our DFT code, with a search for lower electronic states (96 atoms): 42 s on 16 vCPUs (AMD EPYC).", "RPBE single point on a slab in our DFT code, with a search for lower electronic states (96 atoms): 36 s on 16 vCPUs (AMD EPYC).", "searches for saddles and their ends with a learned potential, and not DFT (106 atoms): 25 s on one shared H100.", "rev-vdW-DF2 single point on a slab in our DFT code, with a search for lower electronic states (106 atoms): 407 s on 32 vCPUs (AMD EPYC).", "optB88-vdW single point on a slab in our DFT code, with a search for lower electronic states (106 atoms): 515 s on 32 vCPUs (AMD EPYC).", "RPBE single point on a slab in our DFT code, with a search for lower electronic states (106 atoms): 614 s on 32 vCPUs (Intel Xeon).", "rev-vdW-DF2 force constants of an adsorbate by finite differences in our DFT code, 2 runs (106 atoms): 1,537 to 1,605 s each on 16 vCPUs (AMD EPYC)."]}